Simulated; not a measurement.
{"formula": "Hf3Al3N", "space_group": "Fd-3m", "property": "dilute substitutional solute", "of": {"solute": "La"}, "method": {"name": "r²SCAN supercell, relaxed in a fixed cell and corrected for its strain", "program": "dft", "known_error": "In pure non-magnetic metals, plain r²SCAN missed 22 measured heats of solution by 0.13 eV on average and up to 0.5, 32 changes of volume by 0.6 Å³ and up to 3.8, with transition metals' the worst, and 18 bindings with a vacancy by 0.07 eV and up to 0.2, and all three heats at saturation were 0.3 to 0.7 eV too high; no compound was checked."}, "notes": ["One atom of La took the place of one of Hf or Al or N in a supercell of 56 atoms that repeats every 8.6 Å, and the atoms were relaxed in the fixed cell. Each of four unlike sites was calculated.", "An element's sites are numbered in the order in which the structure lists them.", "The values leave out spin–orbit coupling."], "caution": "Some of these results are doubtful; see the notes after them.", "values": {"replaces": "Hf", "heat_of_solution_from_its_element_eV": 1.74, "chemical_potential_of_the_replaced_atom_for_that_heat_from_its_element_eV": -0.44, "heat_of_solution_at_saturation_eV": 2.27, "change_of_volume_Å3_per_solute_atom": 13.1}, "structure": {"origin_choice": 2, "cell": {"a": 12.12}, "sites": [["Hf", "48f", 0.4406, 0.125, 0.125], ["Al", "16c", 0, 0, 0], ["Al", "32e", 0.2105, 0.2105, 0.2105], ["N", "16d", 0.5, 0.5, 0.5]], "relaxed_in": "r²SCAN", "starting_structure": "a calculated one from the Alexandria database"}, "ground_state": {"method": "r²SCAN", "program": "dft", "energy_above_hull_meV_per_atom": 37, "magnetic_order": "none"}, "notes_on_the_results": {"notes": ["Its heat of solution on Hf is 1.74 eV, counted from double hcp La (space group P6_3/mmc). By these energies the host lies above a mixture of other phases, and so can't grow in equilibrium. The conditions that those would set stand in for its growth, with a chemical potential, counted from the element at 0 K, of −0.44 eV for Hf. The heat would be 3.58 eV on Al1, 3.75 eV on Al2 and 6.36 eV on N. At saturation the heat on Hf is 2.27 eV, with chemical potentials, counted from the elements at 0 K, of −0.52 eV for La and −0.44 eV for Hf, in equilibrium with solid HfAl₂ from the Materials Project and solid LaAl₂ from the Materials Project. The higher the heat at saturation, the less dissolves. The host lies 37 meV per atom above its competing phases of other formulas, and is taken as level with them for the chemical potentials, which is a convention: setting them by the host and some of those phases could move a heat by many times that much.", "With the La on Hf, relaxing moves the nearest atoms: 2 N by 0.15 Å outwards. The La ends 0.07 Å off the site, and as nearest neighbours has 2 N at 2.43 Å. By the cell's stress and the host's bulk modulus, each atom of La would swell the crystal by 13.1 Å³, or 83% of a mean atom's volume. For the fixed cell's strain, 0.06 eV has been taken off its energy there. For a large misfit, larger cells changed the heats by up to 0.2 eV in our three tests, and may change them by more. This state has no moments, and no run started with one on the solute.", "On Al1 the La would change the volume by +16.3 Å³, and has 6 Al at 2.82 Å and 6 Hf at 3.18 Å. On Al2 it would change the volume by +12.0 Å³, and has 6 Hf at 2.85 to 3.18 Å and 6 Al at 2.85 to 3.06 Å. On N it would change the volume by +27.6 Å³, ends 0.67 Å off the site, and has 6 Hf at 2.49 to 2.88 Å.", "No site between the atoms was calculated. Each cell was relaxed again after the La had been pushed 0.3 Å off its place, so that no symmetry could hold it. That lowered the cell's energy by 0.39 eV for the lone La on N, and the results above are for that form. A lower form may still have been missed. Zero-point motion and the entropy of vibrations are left out."]}, "run_times": {"this_property": ["Choice of a supercell: 3 s on 16 vCPUs (Intel Xeon).", "r²SCAN single point (28 atoms, 400 k-points): 3.5 min on 4 vCPUs (Intel Xeon Platinum 8175M).", "r²SCAN single point, 7 runs: from 29 s (28 atoms, 400 k-points) to 6.2 min (56 atoms, 200 k-points) on 16 vCPUs (AMD EPYC), summing to 19 min.", "r²SCAN relaxation in a fixed cell, 13 runs (56 atoms, 25 k-points): from 26 s (4 steps) to 2.3 min (7 steps) on 16 vCPUs, summing to 15 min.", "Together these used 9.3 vCPU-hours.", "Its runs, timed or not, include those on the perfect crystal, but not any shared ones behind its elements' energies and its competing phases."]}}